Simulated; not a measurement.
{"formula": "KTl2InF6", "space_group": "I4/m", "property": "Bader charges", "method": {"name": "r²SCAN, with Bader's analysis of the density", "program": "our DFT code", "known_error": "In our tests on over 100 crystals, our DFT code's and VASP's mean charges of an element differed by 0.01 e in the median, and by about 0.3 e at most, in perchlorates, where our DFT code's match a calculation with all the electrons."}, "notes": ["A Bader charge is not an oxidation state: in a salt it's usually smaller, and in an alloy it also counts how the atoms share the space.", "Our own script averages the atoms' charges, and gives any maximum of the density on a bond between two like atoms of a non-metal or metalloid to those atoms.", "The values leave out spin–orbit coupling.", "The remaining notes are on the crystal's structure and ground state.", "Without spin–orbit coupling, the gap in r²SCAN of a halide of Tl or Pb is typically about 10% too narrow.", "With spin–orbit coupling a gap in r²SCAN is usually too narrow, so it needn't be nearer the real one than the gap without."], "structure": {"cell": {"a": 6.312, "c": 9.26}, "sites": [["K", "2a", 0, 0, 0], ["Tl", "4d", 0, 0.5, 0.25], ["In", "2b", 0, 0, 0.5], ["F", "4e", 0, 0, 0.2751], ["F", "8h", 0.2059, 0.3508, 0]], "relaxed_in": "r²SCAN", "starting_structure": "a calculated one, made by putting other elements into a structure from the Materials Project or the Crystallography Open Database and relaxing it with the learned potential PET-OMat"}, "values": {"mean_charges_e": {"K": 0.89, "Tl": 0.88, "In": 2.17, "F": -0.8}, "mean_basin_volumes_Å3": {"K": 18.0, "Tl": 30.3, "In": 11.0, "F": 15.8}}, "ground_state": {"method": "r²SCAN", "program": "our DFT code", "energy_above_hull_meV_per_atom": 0, "magnetic_order": "none"}, "run_times": {"this_property": ["Our DFT code, r²SCAN single point with Bader charges (10 atoms, 6×6×6 k-mesh): 19 s on 4 vCPUs (Intel Xeon)."]}}